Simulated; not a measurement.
{"subject": "A step of wet etching: the Zr–O bond of Zr(OH)₂F–OZr(OH)₃, attacked in water by water, with 3 further water molecules", "context": "The cluster is a free molecule that stands for one site of ZrO₂, with no lattice to hold it. A metal starts with at most four neighbours here, fewer than it has in many solids, and so may react far more easily than its film. Its levels include its uptake of water, which is taken to be fast, so they aren't like for like with a nonmetal's. It can take up only the case's own few waters, which it shares with any second metal, so it may still have too few. The etchant is met in rinses and every aqueous bath. Clusters and etchants are crossed systematically, so this needn't be a workable etch, and one step's rate isn't a film's etch rate.", "cluster_smiles": "[OH][Zr]([OH])([OH])[O:2][Zr:1]([OH])([OH])[F]", "etchant_smiles": "[OH2:3]", "numbered_atoms": "1 is the centre, 2 leaves it, and 3 or an atom like it attacks. Protons on N, O, S and halogens are free to move, so the names are of the starting forms.", "total_charge": 0, "method": {"search": "A learned potential (OrbMol-v2), with a correction for the solvent that we fitted to DFT, searched at random for the complexes, intermediates and saddles, with protons passing directly or by way of the other molecules. It kept only paths on which the named etchant breaks the named bond, though a water may bind the centre too, and which leave the cluster's other bonds whole. So an attack by another of the molecules, on another bond or on a capping group may be faster. It also left out structures with a further bridge to a metal, which can be much lower. Most of that search ran on a quicker network that we taught to copy the potential, which then refined the lowest. A second search tried more of the waters on each metal, and other ways of sharing them and their protons, at the minima and saddles of the likelier paths, and a third did so again at those that then seemed to decide the barrier. DFT converged those that seemed clearly lower, and ωB97M-V chose among them. B3LYP-D4 binds each of a metal's ligands about 10 kJ/mol more weakly than ωB97M-V. That, and its liking for H₃O⁺, were then allowed for in choosing those forms, the paths and the side wells. All structures are closed shells, so no path by way of radicals, or of the solid's own electrons and holes, was searched.", "structures_and_vibrations": "B3LYP-D4 in PySCF, in a C-PCM continuum of water with SMD's radii (but at least 2 Å for metals), then converged the lowest candidates, followed each saddle downhill to both its ends by relaxations in short steps, and gave the vibrations, by differences of its forces. Its basis is def2-SVP on H to F, and def2-TZVP on heavier atoms without the main groups' f functions, with diffuse functions on N, chalcogens and halogens. Every structure, vibration and energy here is from DFT or beyond. ", "energies": "Final energies are single points by PySCF, in the def2-TZVPD basis with density fitting, in SMD's continuum of water at 25 °C, with SMD18's radii for Br and I and at least 2 Å for each metal. Elements past Kr have def2's scalar-relativistic core potentials, and there is no other relativity, no spin–orbit coupling and no counterpoise correction. The second continuum is C-PCM, with 1.2 times the van der Waals radii (1.32 Å for H, and at least 2.4 Å for metals) and no surface tensions. The values in a vacuum are on the same structures. There most ions with two or more negative charges don't bind their last electrons, which only the basis holds in. CCSD(T) is a composite estimate of its basis limit in a vacuum, with ωB97M-V's solvation energy added: Hartree–Fock in quadruple zeta, MP2's correlation extrapolated from triple and quadruple zeta (both by PySCF), and Psi4's DLPNO-CCSD(T) less its local MP2 in triple zeta, with its normal cut-offs, but for a tight one on pairs and looser ones on triples. The bases are jun-cc-pV(n+d)Z for H, B to F and Al to Cl, cc-pwCVnZ for the d block, and aug-cc-pwCVnZ less its highest diffuse shell for the heavier p block, with core potentials from Cu on. The d block's outer cores and the heavier p block's d shells are correlated, and other cores are frozen. On 14 small reactions of ours, the local approximation was 0.014 eV (0.6% of their mean size) from canonical CCSD(T) on average, and at most 0.04 eV (3%), and bound every complex a little too weakly.", "charges_and_bond_orders": "Charges, Wiberg's bond orders (both in intrinsic atomic orbitals) and frontier levels are ωB97M-V's in SMD. Atoms are numbered by their lines in that point's own structure, and angles are in degrees.", "free_energies": "A free energy adds to each method's energy the zero-point and thermal terms of a rigid rotor and harmonic oscillator, with Grimme's free-rotor entropy for soft modes, at 1 mol/L. Each state is the lowest arrangement that was found for it, with no symmetry number or entropy of conformers, so values are for one bond. Changes of conformer and of hydrogen bonds, the moves of protons away from an intermediate's centre or within the reactants' and products' complexes, and a metal's uptake of water are all taken to be fast.", "barriers_and_rates": "The barrier is the largest rise in free energy along the path, from the separate reactants, their complex, or any intermediate that is reached before that rise's top. B3LYP-D4, with estimated thermal terms, judges which minima off the path are so reached. But where such a minimum seemed deep enough to raise the barrier, and its way in lay within about 30 kJ/mol of that top, ωB97M-V at 25 °C settles it for all methods. Every method's barrier is along the path that is lowest by ωB97M-V, which needn't be its own lowest. Rates are Eyring's, with no tunnelling or recrossing. The continuum is that of pure water at 25 °C at every temperature, which is a rough stand-in for a hot or concentrated bath, and its own entropy is counted in the energy. Bringing molecules together costs a gas's entropy here, so a barrier from the separate reactants probably grows too fast with temperature, by roughly 15 kJ/mol in 100 K, and these rates give no reliable activation energy."}, "known_errors": "These calculations missed their check against measurements, in every method. On 31 measured rates of molecules in water, ωB97M-V's barriers are 13 kJ/mol (17%) off on average, which is over a hundredfold in rate. It orders 49 of 53 clearly different pairs of molecules' rates rightly, but its differences are about as far off as the measured ones are large. Against 19 etch rates of Si, Ge and their compounds, each taken as one site's barrier, it's 27 kJ/mol (30%) off, and orders only 16 of 21 clear pairs rightly, so it doesn't predict selectivities. Its 22 activation energies are 30 kJ/mol (51%) too low on average. No molecule tested an oxidation, fluoride's attack on Si, or any bond of Si or Ge but Si–O, and nothing tested HfO₂, ZrO₂, a low-k film or any III–V compound but AlN. For metals, ωB97M-V's barriers are 15 kJ/mol (29%) too low on average for eight exchanges on dissolved Al and Ga. Against nine etch rates of metals' oxides they are 44 (54%) too low, and order only 8 of 14 clear pairs rightly. In our own tests, three new searches in place of the one, with an earlier and less thorough way of following them up, moved 102 barriers by 4 kJ/mol (6%) on average, 13 of them by over 10, and by at most 26. Converging and vibrating the structures again in a triple-zeta basis on every atom moved 21 smaller cases' barriers by 1.2 kJ/mol (1.4%) on average, and by at most 4. The forces leave out the grid's response. Adding it, on a finer grid, moved 34 structures' free energies by 0.3 kJ/mol on average (0.4% of a typical barrier), and by at most 3.", "separate_reactants": {"about": "The zero of every level is the cluster alone at 1 mol/L, and the etchant together with its waters at 13.8 mol/L, which is pure water's 55.3 shared among such clusters, each in the continuum. Its metal has taken up no more water there, so the other levels include any that it then binds.", "cluster": {"centre": "Zr6", "centre's_charge": 1.89, "centre's_neighbours": [{"atoms": "Zr6–O5", "group": "O(Zr), which leaves", "length_ang": 1.962, "bond_order": 0.92, "charge": -0.83, "hydrogen_bonds_accepted": 0}, {"atoms": "Zr6–O7", "group": "OH", "length_ang": 1.972, "bond_order": 0.91, "charge": -0.87, "hydrogen_bonds_accepted": 0, "angle_from_the_leaving_atom": 101}, {"atoms": "Zr6–O8", "group": "OH", "length_ang": 1.987, "bond_order": 0.87, "charge": -0.87, "hydrogen_bonds_accepted": 0, "angle_from_the_leaving_atom": 110}, {"atoms": "Zr6–F9", "group": "F", "length_ang": 1.979, "bond_order": 0.69, "charge": -0.58, "hydrogen_bonds_accepted": 0, "angle_from_the_leaving_atom": 112}], "highest_filled_eV": -11.0, "lowest_empty_eV": 0.505, "imaginary_modes_counted_as_real_per_cm": ["44i"]}, "etchant_with_its_waters": {"molecules": "4 H₂O", "highest_filled_eV": -11.552}}, "mechanism": "hydrolysis, in which the metal's uptake of water isn't counted as a step of its own", "lowest_path_found": [{"point": "the reactants' complex", "molecules": "Zr₂H₁₃O₁₀F", "free_energy_at_25_C_kJ_per_mol": {"ωB97M-V": -93.9, "PBE0-D3(BJ)": -62.4, "r²SCAN-D4": -84.5, "LC-ωPBE-D3(BJ)": -89.3, "ωB97M-V in C-PCM": -145.8}, "energy_without_thermal_terms_by_ωB97M-V_kJ_per_mol": -146.3, "centre": "Zr6", "centre's_charge": 1.75, "centre's_neighbours": [{"atoms": "Zr6–O5", "group": "OH(Zr), which leaves", "length_ang": 2.198, "bond_order": 0.43, "charge": -0.83, "hydrogen_bonds_accepted": 0}, {"atoms": "Zr6–O7", "group": "OH", "length_ang": 2.083, "bond_order": 0.62, "charge": -0.87, "hydrogen_bonds_accepted": 1, "angle_from_the_leaving_atom": 83}, {"atoms": "Zr6–O8", "group": "OH", "length_ang": 1.966, "bond_order": 0.96, "charge": -0.81, "hydrogen_bonds_accepted": 0, "angle_from_the_leaving_atom": 176}, {"atoms": "Zr6–F9", "group": "F", "length_ang": 2.025, "bond_order": 0.61, "charge": -0.62, "hydrogen_bonds_accepted": 0, "angle_from_the_leaving_atom": 84}, {"atoms": "Zr6–O12", "group": "OH₂", "length_ang": 2.359, "bond_order": 0.27, "charge": -0.71, "hydrogen_bonds_accepted": 0, "angle_from_the_leaving_atom": 85}, {"atoms": "Zr6–O13", "group": "OH", "length_ang": 2.048, "bond_order": 0.71, "charge": -0.84, "hydrogen_bonds_accepted": 1, "angle_from_the_leaving_atom": 86}]}, {"point": "saddle 1", "what": "Between the two ends of its descents, Zr6–O5 breaks.", "unstable_mode_per_cm": "65i", "that_mode_mostly_changes": ["O5–Zr6"], "free_energy_at_25_C_kJ_per_mol": {"ωB97M-V": -36.9, "PBE0-D3(BJ)": -16.5, "r²SCAN-D4": -36.2, "LC-ωPBE-D3(BJ)": -34.7, "ωB97M-V in C-PCM": -74.6}, "energy_without_thermal_terms_by_ωB97M-V_kJ_per_mol": -92.5, "centre": "Zr6", "centre's_charge": 1.86, "centre's_neighbours": [{"atoms": "Zr6–O5", "group": "OH(Zr), which leaves", "length_ang": 3.194, "bond_order": 0.05, "charge": -0.84, "hydrogen_bonds_accepted": 1}, {"atoms": "Zr6–O7", "group": "OH", "length_ang": 2.068, "bond_order": 0.66, "charge": -0.86, "hydrogen_bonds_accepted": 1, "angle_from_the_leaving_atom": 80}, {"atoms": "Zr6–O8", "group": "OH", "length_ang": 1.97, "bond_order": 0.94, "charge": -0.82, "hydrogen_bonds_accepted": 0, "angle_from_the_leaving_atom": 168}, {"atoms": "Zr6–F9", "group": "F", "length_ang": 2.005, "bond_order": 0.66, "charge": -0.59, "hydrogen_bonds_accepted": 0, "angle_from_the_leaving_atom": 76}, {"atoms": "Zr6–O12", "group": "OH₂", "length_ang": 2.242, "bond_order": 0.37, "charge": -0.74, "hydrogen_bonds_accepted": 0, "angle_from_the_leaving_atom": 51}, {"atoms": "Zr6–O13", "group": "OH", "length_ang": 2.024, "bond_order": 0.76, "charge": -0.84, "hydrogen_bonds_accepted": 1, "angle_from_the_leaving_atom": 82}]}, {"point": "the products' complex", "molecules": "ZrH₉O₆⁺ + ZrH₄O₄F⁻", "free_energy_at_25_C_kJ_per_mol": {"ωB97M-V": -57.4, "PBE0-D3(BJ)": -38.5, "r²SCAN-D4": -56.8, "LC-ωPBE-D3(BJ)": -56.3, "ωB97M-V in C-PCM": -91.8}, "energy_without_thermal_terms_by_ωB97M-V_kJ_per_mol": -110.9, "centre": "Zr6", "centre's_charge": 1.84, "centre's_neighbours": [{"atoms": "Zr6–O5", "group": "OH₂(Zr), which leaves", "length_ang": 3.72, "bond_order": 0, "charge": -0.72, "hydrogen_bonds_accepted": 0}, {"atoms": "Zr6–O7", "group": "OH", "length_ang": 2.015, "bond_order": 0.82, "charge": -0.88, "hydrogen_bonds_accepted": 0}, {"atoms": "Zr6–O8", "group": "OH", "length_ang": 2.064, "bond_order": 0.67, "charge": -0.85, "hydrogen_bonds_accepted": 1}, {"atoms": "Zr6–F9", "group": "F", "length_ang": 2.024, "bond_order": 0.62, "charge": -0.61, "hydrogen_bonds_accepted": 0}, {"atoms": "Zr6–O12", "group": "OH", "length_ang": 2.085, "bond_order": 0.63, "charge": -0.86, "hydrogen_bonds_accepted": 1}, {"atoms": "Zr6–O13", "group": "OH", "length_ang": 2.037, "bond_order": 0.71, "charge": -0.85, "hydrogen_bonds_accepted": 1}]}], "barrier": {"at_25_C_kJ_per_mol": {"ωB97M-V": 56.9, "PBE0-D3(BJ)": 45.9, "r²SCAN-D4": 48.3, "LC-ωPBE-D3(BJ)": 54.6, "ωB97M-V in C-PCM": 71.3}, "range_over_the_methods_kJ_per_mol": 25.4, "that_range_as_percent_of_ωB97M-V's_barrier": 45, "by_ωB97M-V_it_runs": "from the reactants' complex to saddle 1", "its_parts_by_ωB97M-V_kJ_per_mol": {"energy_in_a_vacuum": 49.9, "the_continuum": 4.0, "zero_point_energy": -1.0, "thermal_enthalpy": -4.4, "minus_T_times_entropy": 8.5}, "the_same_rise_by_the_structures'_B3LYP-D4_kJ_per_mol": 53.0}, "rates": [{"celsius": 25, "barrier_by_ωB97M-V_kJ_per_mol": 56.9, "log10_of_the_rate_per_second_in_pure_water": {"ωB97M-V": 2.8, "PBE0-D3(BJ)": 4.8, "r²SCAN-D4": 4.3, "LC-ωPBE-D3(BJ)": 3.2, "ωB97M-V in C-PCM": 0.3}}, {"celsius": 80, "barrier_by_ωB97M-V_kJ_per_mol": 58.4, "log10_of_the_rate_per_second_in_pure_water": {"ωB97M-V": 4.2, "PBE0-D3(BJ)": 5.9, "r²SCAN-D4": 5.5, "LC-ωPBE-D3(BJ)": 4.6, "ωB97M-V in C-PCM": 2.1}}, {"celsius": 160, "barrier_by_ωB97M-V_kJ_per_mol": 60.8, "log10_of_the_rate_per_second_in_pure_water": {"ωB97M-V": 5.6, "PBE0-D3(BJ)": 7.0, "r²SCAN-D4": 6.7, "LC-ωPBE-D3(BJ)": 5.9, "ωB97M-V in C-PCM": 3.9}}], "net_reaction": {"about": "That bond's reaction with the neutral reagent, between separate molecules in the continuum with no explicit water, each at 1 mol/L but for water, which is pure. Against eight measured equilibria, ωB97M-V's net reactions are 28 kJ/mol (109%) too favourable for the four in which HF replaces a borate's OH, and 6 (47%) off on average for the rest.", "smiles": "O + [OH][Zr]([OH])([OH])[O][Zr]([OH])([OH])[F] >> [OH][Zr]([OH])([OH])[F] + [OH][Zr]([OH])([OH])[OH]", "free_energy_at_25_C_kJ_per_mol": {"ωB97M-V": 5.2, "PBE0-D3(BJ)": 8.4, "r²SCAN-D4": 8.3, "LC-ωPBE-D3(BJ)": 5.6, "CCSD(T)": 15.4, "ωB97M-V in C-PCM": 0.3}, "energy_without_thermal_terms_by_ωB97M-V_kJ_per_mol": 40.0}, "starts_in_the_search": 10826, "series": ["M(OH)₂F–OM(OH)₃, in which what changes is the element M", "Zr(OH)₂F–OZr(OH)₃ with each etchant"], "structures_ang": {"the separate cluster": ["O -1.577 0.491 2.424", "Zr -0.079 -0.355 1.436", "O 1.293 -1.060 2.689", "O -0.789 -1.814 0.250", "O 0.765 0.871 0.144", "Zr 0.902 0.878 -1.814", "O 0.006 -0.820 -2.263", "O -0.091 2.435 -2.547", "F 2.786 0.893 -2.419", "H -2.021 1.339 2.286", "H 1.178 -1.273 3.626", "H -0.999 -2.724 0.506", "H -0.352 -1.340 -1.506", "H -1.022 2.478 -2.811"], "the reactants' complex": ["O 0.188 -0.279 2.369", "Zr -1.191 -1.515 1.003", "O -2.087 -2.635 -0.413", "O -2.866 -0.761 1.810", "O -0.949 0.297 -0.183", "Zr 0.596 1.730 -0.810", "O 1.625 0.003 -1.355", "O 1.954 2.979 -1.489", "F -0.940 3.049 -0.851", "O -0.773 -2.960 2.343", "O 0.792 -2.009 -0.033", "O -0.288 1.427 -2.976", "O 1.096 1.831 1.174", "H 0.886 -0.745 2.853", "H -1.637 -3.203 -1.054", "H -3.313 0.085 1.671", "H 2.511 0.026 -1.740", "H 2.597 3.565 -1.899", "H -1.830 0.625 -0.424", "H -0.162 -2.975 3.091", "H 1.204 -1.249 -0.582", "H 1.493 -2.352 0.541", "H -0.234 0.536 -3.356", "H -1.191 1.740 -3.150", "H 0.604 0.553 1.968", "H 1.915 2.237 1.491"], "saddle 1": ["O 0.084 -0.125 1.979", "Zr -1.317 -1.548 0.783", "O -2.431 -2.786 -0.352", "O -2.804 -0.949 2.009", "O -1.438 0.120 -0.511", "Zr 1.026 2.075 -1.068", "O 2.014 0.259 -1.086", "O 2.421 3.253 -1.807", "F -0.579 3.275 -1.140", "O -0.413 -2.964 1.915", "O 0.530 -1.801 -0.570", "O -0.236 0.938 -2.530", "O 1.076 2.105 0.956", "H 0.776 -0.521 2.530", "H -2.451 -3.751 -0.301", "H -2.728 -0.307 2.729", "H 2.838 0.198 -0.578", "H 2.419 4.222 -1.812", "H -2.160 0.735 -0.313", "H 0.512 -3.197 2.065", "H 1.133 -1.010 -0.774", "H 1.112 -2.542 -0.346", "H 0.217 0.231 -3.017", "H -0.846 0.478 -1.819", "H 0.460 0.727 1.607", "H 0.786 2.888 1.449"], "the products' complex": ["O 0.650 1.718 0.307", "Zr 2.286 0.229 -0.118", "O 3.323 -1.297 -0.905", "O 3.391 0.497 1.533", "O 0.733 -0.435 -1.628", "Zr -2.635 -0.388 -0.048", "O -4.498 0.134 0.517", "O -1.480 -1.706 1.041", "F -3.420 -1.982 -1.016", "O 3.057 1.721 -1.208", "O 0.986 -0.996 1.270", "O -1.717 1.117 1.066", "O -1.751 0.374 -1.718", "H -0.297 1.479 0.624", "H 3.126 -1.814 -1.698", "H 3.350 0.034 2.381", "H -4.651 0.907 1.079", "H -1.589 -2.658 0.893", "H -0.216 -0.100 -1.705", "H 2.805 2.654 -1.238", "H 1.142 -0.909 2.222", "H 0.015 -1.286 1.156", "H 0.747 -1.342 -1.971", "H -1.777 1.191 2.029", "H 0.575 2.495 -0.266", "H -2.155 0.364 -2.599"]}, "run_times": ["search by a learned potential (OrbMol-v2) plus a model of solvation (26 atoms): 839 s on 32 vCPUs (AMD EPYC).", "convergence of saddles, with the descents to their ends, by B3LYP-D4 in C-PCM water, in PySCF, 2 runs (26 atoms): 821 to 874 s each on 16 vCPUs (AMD EPYC).", "relaxation of the lowest candidates by B3LYP-D4 in C-PCM water, in PySCF, 3 runs (26 atoms): 123 to 873 s each on 16 vCPUs (AMD EPYC, Intel Xeon).", "search by a learned potential (OrbMol-v2) plus a model of solvation, 5 runs (12 to 26 atoms): 132 to 1,046 s each on 16 vCPUs (AMD EPYC).", "vibrations by B3LYP-D4 in C-PCM water, in PySCF, 3 runs (26 atoms): 525 to 684 s each on 32 vCPUs (AMD EPYC).", "def2-TZVPD single points in PySCF, in four functionals in SMD water, and in ωB97M-V also in C-PCM and a vacuum, 5 runs (26 atoms): 778 to 995 s each on 8 vCPUs (AMD EPYC, Intel Xeon).", "relaxation of the lowest candidates by B3LYP-D4 in C-PCM water, in PySCF (14 atoms): 318 s on 8 vCPUs (AMD EPYC).", "vibrations by B3LYP-D4 in C-PCM water, in PySCF (14 atoms): 201 s on 16 vCPUs (AMD EPYC).", "relaxation of the lowest candidates by B3LYP-D4 in C-PCM water, in PySCF, 4 runs (3 to 12 atoms): 17 to 136 s each on 4 vCPUs (AMD EPYC).", "vibrations by B3LYP-D4 in C-PCM water, in PySCF, 4 runs (3 to 12 atoms): 7 to 235 s each on 4 vCPUs (AMD EPYC, Intel Xeon).", "search by a learned potential (OrbMol-v2) plus a model of solvation, 3 runs (3 to 9 atoms): 10 to 240 s each on 4 vCPUs (AMD EPYC).", "def2-TZVPD single points in PySCF, in four functionals in SMD water, and in ωB97M-V also in C-PCM and a vacuum, 5 runs (3 to 14 atoms): 18 to 494 s each on 4 vCPUs (AMD EPYC)."]}